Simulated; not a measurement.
{"formula": "YRhPdIn", "space_group": "F-43m", "property": "relaxed structure and formation energy", "method": {"name": "r²SCAN", "program": "dft", "known_error": "On alloys and other crystals with few anions or none in our tests, it missed measured formation enthalpies by 0.05 eV per atom and volumes by 1.5% on average. Its competing phases and elements may have used any of our builds. Put on one zero, their energies agreed within 0.13 meV per atom in nine of ten, but about one magnetic run in fifty ended in another state."}, "notes": ["A learned potential took the relaxation's first steps, and DFT finished it. No distortion of lower symmetry was looked for, except any that an order of spins or orbitals brings, so the crystal may be unstable against one.", "The hull is built from a list of measured and predicted phases of these elements, in the same method. Most of those were relaxed by a learned potential and then loosely by DFT, which in a few left the potential's cell as it was.", "In our tests the cohesive energies of 22 transition metals missed by 0.4 eV per atom on average, and a compound carries its elements' errors in proportion.", "The states at the Fermi level are averaged over about 0.1 eV.", "Our list of phases has no other structure of this formula, so none was compared."], "values": {"formation_energy_eV_per_atom": -0.8, "energy_above_hull_meV_per_atom": 43, "cohesive_energy_eV_per_atom": 4.81, "band_gap_eV": 0.0, "states_at_fermi_level_per_eV_per_atom": 0.65, "unenhanced_sommerfeld_coefficient_mJ_per_K2_per_mol_of_atoms": 1.52, "density_g_per_cm3": 9.21, "volume_Å3_per_atom": 18.62, "magnetic_order": "none", "dimensions_of_bonding": 3, "is_polar": false, "nearest_neighbours_Å": {"Rh–In": 2.89, "Y–Pd": 2.89, "Y–Rh": 2.89}, "neighbours": {"Y": "4 Rh at 2.89 Å, 4 Pd at 2.89 Å and 6 In at 3.34 Å", "Rh": "4 In at 2.89 Å, 4 Y at 2.89 Å and 6 Pd at 3.34 Å", "Pd": "4 Y at 2.89 Å, 4 In at 2.89 Å and 6 Rh at 3.34 Å", "In": "4 Rh at 2.89 Å, 4 Pd at 2.89 Å and 6 Y at 3.34 Å"}, "lowest_mixture_of_other_formulas": [{"formula": "YPd2In", "space_group": "P6_3/mmc", "share_of_atoms": 0.5, "formation_energy_eV_per_atom": -0.876, "structure_is_by_analogy": true}, {"formula": "YRh2In", "space_group": "Fm-3m", "share_of_atoms": 0.5, "formation_energy_eV_per_atom": -0.81, "structure_is_from": "the Materials Project"}], "energy_above_that_mixture_meV_per_atom": 43}, "structure": {"cell": {"a": 6.679}, "sites": [["Y", "4a", 0, 0, 0], ["Rh", "4c", 0.25, 0.25, 0.25], ["Pd", "4d", 0.75, 0.75, 0.75], ["In", "4b", 0.5, 0.5, 0.5]], "relaxed_in": "r²SCAN", "before_relaxation": {"source": "a calculated one from the Alexandria database", "space_group": "F-43m", "cell": {"a": 6.734}, "sites": [["Y", "4a", 0, 0, 0], ["Rh", "4c", 0.25, 0.25, 0.25], ["Pd", "4d", 0.75, 0.75, 0.75], ["In", "4b", 0.5, 0.5, 0.5]]}}, "notes_on_the_results": {"notes": ["The formation energy is relative to hcp Y (ferromagnetic in r²SCAN, unlike the real metal; the moments lower that metal by about 40 meV per Y atom), fcc Rh, fcc Pd (ferromagnetic in r²SCAN, unlike the real metal; the moments lower that metal by about 10 meV per Pd atom) and tetragonal In.", "No lower state came from starting with parallel or opposed spins."]}, "run_times": {"relaxation_and_ground_state": ["The learned potential PET-MAD, first guess at the structure, which DFT may not use (4 atoms): 12 s on 4 vCPUs (AMD EPYC).", "r²SCAN single point, 8 runs: from 7 s (4 atoms, 432 k-points, light settings) to 33 s (8 atoms, 256 k-points, spin-polarised, light settings) on 4 vCPUs (Intel Xeon), summing to 2.2 min.", "r²SCAN relaxation, 2 runs (4 atoms, 4 steps): 21 s (8×8×8 k-mesh) and 28 s (14×14×14 k-mesh) on 4 vCPUs (Intel Xeon).", "r²SCAN single point with band energies (4 atoms, 9×9×9 k-mesh, bands at 108 k-points): 18 s on 4 vCPUs (Intel Xeon).", "Together these used 14 vCPU-minutes."]}}